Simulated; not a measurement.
{"formula": "C8H8Cd2N16", "space_group": "P2_1/c", "property": "spin–orbit splittings at the band edges", "method": {"name": "r²SCAN with spin–orbit coupling", "program": "dft", "known_error": "In our tests on 11 semiconductors with no atom heavier than tellurium, r²SCAN's split-off energies were typically 5% under the measured ones (in Carrier and Wei, arXiv:cond-mat/0403409), while its gaps are usually too narrow, and its spin splittings have had only one test against measurement (Sakano et al., arXiv:1205.3005)."}, "notes": ["The bands, and so the gap, were made self-consistent with spin–orbit coupling, with no atom moved.", "The crystal has an inversion, which with time reversal keeps every level twofold, so no band's spins are split.", "Coordinates of k are in the reciprocal axes of the conventional cell.", "The remaining notes are on the crystal's structure and ground state.", "The gap in r²SCAN+rVV10 is typically 20 to 30% too narrow, by our tests."], "structure": {"cell": {"a": 8.612, "b": 8.535, "c": 13.141, "beta": 129.68}, "sites": [["Cd", "4e", 0.13, 0.189, 0.1336], ["C", "4e", 0.0156, 0.5858, 0.7425], ["C", "4e", 0.2155, 0.2204, 0.9209], ["C", "4e", 0.2314, 0.5938, 0.0961], ["C", "4e", 0.389, 0.7096, 0.6104], ["N", "4e", 0.0175, 0.5494, 0.6459], ["N", "4e", 0.0871, 0.018, 0.5529], ["N", "4e", 0.1257, 0.1933, 0.7927], ["N", "4e", 0.135, 0.1364, 0.9624], ["N", "4e", 0.2043, 0.73, 0.0333], ["N", "4e", 0.3655, 0.17, 0.4968], ["N", "4e", 0.4209, 0.5702, 0.2053], ["N", "4e", 0.4775, 0.1969, 0.2855], ["H", "4e", 0.1173, 0.5336, 0.8397], ["H", "4e", 0.4618, 0.162, 0.4777], ["H", "4e", 0.4376, 0.1771, 0.5948], ["H", "4e", 0.4292, 0.5974, 0.5955]], "relaxed_in": "r²SCAN+rVV10", "starting_structure": "a measured one from the Crystallography Open Database"}, "values": {"r²SCAN_gap_without_the_coupling_eV": 1.86, "r²SCAN_gap_with_the_coupling_eV": 1.87, "valence_top_at": "near k = (0.38, 0, −0.5)", "conduction_bottom_at": "Γ", "valence_spin_splitting_meV": 0, "valence_spin_splitting_coefficient_α_eV_Å": 0, "conduction_spin_splitting_meV": 0, "conduction_spin_splitting_coefficient_α_eV_Å": 0}, "ground_state": {"method": "r²SCAN+rVV10", "program": "dft", "energy_above_hull_meV_per_atom": 162, "magnetic_order": "none"}, "notes_on_the_results": {"notes": ["Without the coupling, neither edge is a threefold level that lies clear of the other bands, so no split-off energy is given."]}, "run_times": {"this_property": ["r²SCAN single point, 2 runs (68 atoms): 9 s (18 k-points) and 18 s (54 k-points) on 16 vCPUs (AMD EPYC).", "r²SCAN single point with band energies, 2 runs (68 atoms, 18 k-points): 16 s (bands at 17 k-points) and 30 s (bands at 59 k-points) on 16 vCPUs (AMD EPYC).", "r²SCAN+SOC single point with band energies (68 atoms, 18 k-points, with a search for the band edges over many further k-points): 46 s on 16 vCPUs (AMD EPYC).", "Together these used 32 vCPU-minutes."]}}